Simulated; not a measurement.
{"what": "The passage of one He atom from the gas through monolayer 1H-WS₂ with two S vacancies, one in each face and as close as they can be.", "series": ["Gases through monolayer 1H-WS₂ with two S vacancies, one in each face and as close as they can be (the gas changes)", "He through openings in monolayer 1H-WS₂ (the opening changes)", "He through sheets with two chalcogen vacancies, one in each face and as close as they can be (the sheet changes)"], "method": "Plane-wave PAW DFT in VASP 6.6.1, with Gaussian smearing of 0.01 eV, and a correction of the energy for the cell's dipole. Structures, and every value that names no other method, are from r²SCAN+rVV10 on Γ alone, at its own lattice constant. Structures, paths and vibrations are on quicker settings (450 eV, coarser grids and softer datasets), and the values under energies are single points at 500 eV. At each minimum and top the next lower total moment was tried too. So was the next higher, if the free guest and the empty sheet have that much, if moments were opposed, or if the gap for turning a spin was under 1.2 eV. Where a low-lying state had two or more unpaired electrons on separate atoms, one start with those opposed was tried as well. The values of HSE06+D3(BJ), rev-vdW-DF2, RPBE+D3(0) are single points at those structures, from r²SCAN+rVV10's lowest spin state and any of another total within 0.4 eV, and not their own minima or saddles. HSE06's coarse exchange grid moves a helium atom's energy with its place, so each of its values counts from the lone atom at that same place. D3 is added by the library dftd3, with no three-body term. Each value under energies includes the change that r²SCAN+rVV10 gave on a shifted 2×2 k-mesh. The periodic cell is neutral, with one guest, and the sheet free-standing, with no substrate or field. Spin is collinear, with no spin–orbit coupling. Energies are static, with no zero-point or thermal terms, except where they say so.", "search": "The learned potential PET-MAD-S 1.6 proposed the structures. It relaxed the gas from 36 random places and turns within the sheet, each at a fixed height and within 2.0 Å of the defect's middle, and from ten above it. From 6 of the lowest of those in which the gas and the sheet stayed whole, it pulled the gas out to both sides, which gave 6 whole ways through. r²SCAN+rVV10 followed the lowest from end to end, by our own optimiser: each image was relaxed across the path, with a spring to its proposed place, and the saddles of any highest humps were then converged with no spring. A saddle's order was tested only in the gas's own vibrations. Minima were relaxed in r²SCAN+rVV10 with every atom free and the cell fixed. No way was tried on which the gas comes out in pieces or changes atoms with the sheet, and reactions weren't searched for, so a lower route or minimum may exist.", "lab_check": "This kind missed four of its five marks against measurements, in r²SCAN+rVV10, one of them only for want of two rates. The barriers out of bilayer silica's cage for Ar, Kr and Xe are 1% under, 11% over and 22% over those that we infer from release temperatures on Ru (Zhong et al., Adv. Funct. Mater. 29, 1806583), so their rise from Ar to Xe is 57% too steep. Ten wells on graphene are 19% deeper in all than values scaled from graphite's, and neon's twice as deep. Three wells' heights are within 4%. Of twelve measured limits on rates through perfect sheets, ten are met, and for two we have no rate. We found no measured barrier for a known vacancy, boundary or hole, so those are unchecked.", "known_errors": "The search can miss a lower path or minimum. Eight random cases were searched again, harder and from another seed: seven gave the same within 2 meV, and one a top 16% higher. In cells 1.8 times as large, three cases on graphene and h-BN had tops and wells within 7%. The other functionals are at the main one's lattice constant, so part of their spread is strain. In graphene and h-BN, RPBE gains about 0.8 eV for each Å by which the sheet's bonds lengthen in all, which can be most of a low barrier, and rev-vdW-DF2 a third of that. On the chalcogenides that turns the relaxations' noise into up to 0.01 eV, or all of helium's well. ", "definitions": "Energies count from the free, relaxed gas and the empty sheet, unless they say otherwise. The path runs from above the sheet to below it. A height is that of the gas's centre of mass over the sheet's middle plane, as that lies about the opening. A well is a minimum in which the gas is whole, and none of its atoms lies within 1.2 times their covalent radii's sum of one of the sheet's. A minimum that fails that test counts as bonded, but for a noble gas's. The energy that is simply called the well's is that of the lowest before the path's first hump, or where the faces are alike, of any deeper one after its last, whose mirror image would come first. One within the opening is any between the first and last humps, and can lie outside the sheet. The contacts are the shortest, and the tightest for the atoms' covalent radii, and needn't be whole shells. An element's widening is the mean move, away from the gas and within the sheet's plane, of its atom that is nearest to the gas and any up to 0.3 Å further.", "empty_sheet": {"cell": "W27S52", "lattice_constant_A": 3.175, "faces_are_alike": true, "widest_straight_channel_radius_to_the_nuclei_A": 1.74, "cell_moment_muB": 0, "gap_between_the_cells_levels_at_Γ_eV": {"r²SCAN+rVV10": 1.37, "HSE06+D3(BJ)": 1.82}, "about": "It was relaxed from the lowest form that an earlier search, in our DFT code, had found from starts near the plain cut. One whose atoms have hopped to other sites could be lower.", "largest_move_as_the_opening_relaxed_A": 0.2}, "free_gas": {"moment_muB": 0}, "energies": {"top_over_the_free_gas_eV": {"r²SCAN+rVV10": 4.72, "HSE06+D3(BJ)": 4.74, "rev-vdW-DF2": 4.68, "RPBE+D3(0)": 4.93}, "well_over_the_free_gas_eV": {"r²SCAN+rVV10": -0.021, "HSE06+D3(BJ)": -0.029, "rev-vdW-DF2": -0.031, "RPBE+D3(0)": -0.04}, "top_over_the_well_eV": {"r²SCAN+rVV10": 4.74, "HSE06+D3(BJ)": 4.77, "rev-vdW-DF2": 4.71, "RPBE+D3(0)": 4.97}}, "agreement": {"top_over_the_free_gas": "The 4 functionals span 0.25 eV (5% of r²SCAN+rVV10's value), and agree on the sign.", "well_over_the_free_gas": "The 4 functionals span 0.019 eV (90% of r²SCAN+rVV10's value), and agree on the sign."}, "the_gas's_vibrations_per_cm": {"about": "Harmonic, with the sheet held still, and negative where imaginary. Those under about 100 are within the noise.", "at_the_top": [689, 951], "along_the_path": 61}, "what_zero_point_energy_would_add_to_the_top_eV": 0.102, "rates": {"about": "Passages a second through one opening, from the gas at 1 bar, by harmonic transition-state theory with no tunnelling: the prefactor times exp(−top/kT). The prefactor has the ideal gas's free energy, and its vibrations and zero-point energy, free and at the top, with the sheet held still and soft or imaginary modes taken as at least 50 cm⁻¹. It counts one saddle, however many alike there are, and assumes that the opening is empty, so it's rough, by a factor of ten or more. A method whose rate would exceed that at which the gas arrives at the channel is left out.", "at_25_C": {"the_gas's_entropy_J_per_mol_K": 126, "log10_of_arrivals_per_s": 8.9, "log10_of_the_prefactor_per_s": 5.6, "log10_of_the_rate_per_s": {"r²SCAN+rVV10": -74.2, "HSE06+D3(BJ)": -74.5, "rev-vdW-DF2": -73.5, "RPBE+D3(0)": -77.7}, "spread_in_decades": 4.2}, "at_400_C": {"the_gas's_entropy_J_per_mol_K": 143, "log10_of_arrivals_per_s": 8.7, "log10_of_the_prefactor_per_s": 6.2, "log10_of_the_rate_per_s": {"r²SCAN+rVV10": -29.2, "HSE06+D3(BJ)": -29.3, "rev-vdW-DF2": -28.9, "RPBE+D3(0)": -30.7}, "spread_in_decades": 1.9}}, "well_before_the_top": {"height_A": 3.9, "from_the_axis_A": 0.08, "closest_contacts_A": ["He to W 4.21", "He to W 4.23", "He to W 4.26", "He to S 3.80", "He to S 3.82", "He to S 3.83"], "bader_charge_e": -0.01, "largest_move_of_a_sheet_atom_A": 0.0, "cell_moment_muB": 0, "gap_between_the_cells_levels_at_Γ_eV": {"r²SCAN+rVV10": 1.37, "HSE06+D3(BJ)": 1.82}}, "top_of_the_path": {"height_A": 0.0, "from_the_axis_A": 1.32, "closest_contacts_A": ["He to W 1.78", "He to W 1.86"], "bader_charge_e": -0.14, "widening_A": {"W": 0.32}, "largest_move_of_a_sheet_atom_A": 0.38, "sheet_bonds_opened": ["W–W from 2.83 to 3.43 Å"], "cell_moment_muB": 0, "gap_between_the_cells_levels_at_Γ_eV": {"r²SCAN+rVV10": 0.7, "HSE06+D3(BJ)": 1.09}, "energy_of_deforming_the_sheet_alone_eV": 1.66}, "path": {"about": "In r²SCAN+rVV10 on the quicker settings and the coarser mesh, with the smearing's entropy. Here energies count from the first image, in which the gas is already near the sheet, at about -0.01 eV from the free gas. The images include the saddles that were climbed. The others are only roughly relaxed, on springs, and can lie a few per cent over those. Of two humps that mirror each other only one was climbed. ", "images_height_A": [4.55, 4.02, 3.51, 3.18, 2.7, 2.16, 1.68, 1.19, 0.68, 0.0, -0.29, -0.76, -1.28, -1.78, -2.28, -2.81, -3.31, -3.52, -4.02, -4.55], "images_eV": [0.0, -0.01, 0.0, 0.05, 0.26, 0.86, 1.85, 3.14, 4.32, 4.62, 4.61, 4.15, 2.87, 1.61, 0.68, 0.19, 0.03, 0.0, -0.01, 0.0], "saddles": [{"height_A": 0.0, "eV": 4.62}]}, "structures": {"about": "Cartesian positions in Å, from r²SCAN+rVV10, of the guest and then of 24 of the sheet's atoms about its way.", "cell": [[14.286, 8.248, 0.0], [-14.286, 8.248, 0.0], [0.0, 0.0, 17.0]], "empty": ["W 3.12 -1.80 0.00", "W 1.42 0.82 0.00", "S 3.06 0.02 1.55", "S 3.06 0.02 -1.55", "W 4.72 0.92 0.00", "W -1.42 0.82 0.00", "W -3.15 3.63 0.00", "S -1.54 2.64 1.55", "S -1.54 2.64 -1.55", "W 0.00 3.61 0.00", "S 1.54 2.64 1.55", "S 1.54 2.64 -1.55", "S 0.00 5.46 1.55", "S 0.00 5.46 -1.55", "W 3.15 3.63 0.00", "W -3.12 -1.80 0.00", "S -1.51 -2.66 1.55", "S -1.51 -2.66 -1.55", "W 0.00 -1.64 0.00", "S 1.51 -2.66 1.55", "S 1.51 -2.66 -1.55", "W -4.72 0.92 0.00", "S -3.06 0.02 1.55", "S -3.06 0.02 -1.55"], "well_before_the_top": ["He 0.03 0.07 3.90", "W 3.12 -1.80 0.00", "W 1.42 0.82 0.00", "S 3.06 0.02 1.55", "S 3.06 0.02 -1.55", "W 4.72 0.92 0.00", "W -1.42 0.82 0.00", "W -3.15 3.63 0.00", "S -1.54 2.64 1.55", "S -1.54 2.64 -1.55", "W 0.00 3.61 0.00", "S 1.54 2.64 1.55", "S 1.54 2.64 -1.55", "S 0.00 5.46 1.55", "S 0.00 5.46 -1.55", "W 3.15 3.63 0.00", "W -3.12 -1.80 0.00", "S -1.51 -2.66 1.55", "S -1.51 -2.66 -1.55", "W 0.00 -1.63 0.00", "S 1.51 -2.65 1.55", "S 1.51 -2.66 -1.55", "W -4.72 0.92 0.00", "S -3.06 0.02 1.55", "S -3.06 0.02 -1.55"], "top_of_the_path": ["He -0.10 1.31 0.00", "W 3.17 -1.79 0.00", "W 1.69 0.81 0.00", "S 3.19 -0.01 1.59", "S 3.19 -0.01 -1.59", "W 4.77 0.91 0.00", "W -1.74 0.61 0.00", "W -3.17 3.63 0.00", "S -1.53 2.61 1.50", "S -1.53 2.61 -1.50", "W 0.07 3.75 0.00", "S 1.59 2.69 1.55", "S 1.59 2.69 -1.55", "S 0.02 5.52 1.58", "S 0.02 5.52 -1.58", "W 3.20 3.66 0.00", "W -3.21 -1.85 0.00", "S -1.56 -2.66 1.56", "S -1.56 -2.66 -1.56", "W -0.09 -1.63 0.00", "S 1.51 -2.62 1.54", "S 1.51 -2.62 -1.54", "W -4.77 0.89 0.00", "S -3.23 -0.06 1.63", "S -3.23 -0.06 -1.63"]}, "run_times": ["r²SCAN+rVV10 relaxations of the perfect sheet's unit in VASP, at eight lattice constants (3 atoms): 508 s on 32 vCPUs (AMD EPYC).", "r²SCAN+rVV10 relaxation in VASP, with any trials of other spin states, 5 runs (79 to 80 atoms): 281 to 780 s each on 32 vCPUs (AMD EPYC).", "a search for resting places and paths, by the learned potential PET-MAD-S 1.6 (80 atoms): 508 s on 8 vCPUs (AMD EPYC).", "r²SCAN+rVV10 relaxation of one image across its path, in VASP, 20 runs (80 atoms): 431 to 3,109 s each on 16 vCPUs (AMD EPYC, Intel Xeon).", "r²SCAN+rVV10 search for a saddle in VASP, with the guest's vibrations and any trials of other spin states there (80 atoms): 1,920 s on 32 vCPUs (Intel Xeon).", "single points in VASP, with any trials of other spin states, by r²SCAN+rVV10, rev-vdW-DF2, RPBE+D3(0), 3 runs (79 to 80 atoms): 3,052 to 7,297 s each on 16 vCPUs (AMD EPYC).", "single points in VASP, with any trials of other spin states, by r²SCAN+rVV10, HSE06+D3(BJ), 3 runs (79 to 80 atoms): 1,760 to 4,238 s each on 32 vCPUs (AMD EPYC, Intel Xeon).", "single points in VASP, with any trials of other spin states, by r²SCAN+rVV10, HSE06+D3(BJ), 3 runs (1 atoms): 107 to 237 s each on 8 vCPUs (AMD EPYC).", "single points in VASP, with any trials of other spin states, by r²SCAN+rVV10 (79 atoms): 3,551 s on 16 vCPUs (Intel Xeon).", "single points in VASP, with any trials of other spin states, by r²SCAN+rVV10, rev-vdW-DF2, RPBE+D3(0) (1 atoms): 313 s on 8 vCPUs (AMD EPYC).", "single points in VASP, with any trials of other spin states, by r²SCAN+rVV10 (1 atoms): 49 s on 8 vCPUs (AMD EPYC)."]}